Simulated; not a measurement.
{"formula": "UPdCu4", "space_group": "F-43m", "property": "altermagnetism and spin splitting", "method": {"name": "r²SCAN", "program": "dft", "known_error": "Its classing of a given order agreed with a second analysis for all 137 antiferromagnets in our tests, so it is as sure as the calculated order and structure."}, "notes": ["These values belong to the calculated collinear order, which may well not be the real one, and another order would have others.", "The values leave out spin–orbit coupling.", "The remaining notes are on the crystal's structure and ground state.", "A partly filled 5f shell has several states in r²SCAN, and a calculation can end in one that is up to 0.1 eV per atom above the lowest, with another gap and another ranking of the magnetic orders. In our tests, r²SCAN's volumes for metals with moments on uranium ran from 4% too small to 7% too large.", "The moments on uranium are the spins alone, without the orbital moment, which opposes the spin and is usually as large or larger. The real moments on uranium, and their order, may be quite different, and in many such metals they vanish.", "DFT can miss strong correlation in the 5f bands of uranium, so the real states at the Fermi level may be quite different.", "r²SCAN can give a metal moments that are too large, or that the real one lacks, and can choose the wrong order."], "values": {"is_altermagnet": false, "largest_spin_moment_within_a_sphere_μB": 2.11}, "structure": {"cell": {"a": 7.05}, "sites": [["U", "4a", 0, 0, 0], ["Pd", "4c", 0.25, 0.25, 0.25], ["Cu", "16e", 0.624, 0.624, 0.624]], "relaxed_in": "r²SCAN", "starting_structure": "a calculated one from the Materials Project"}, "ground_state": {"method": "r²SCAN", "program": "dft", "energy_above_hull_meV_per_atom": 5, "magnetic_order": "antiferromagnetic"}, "notes_on_the_results": {"notes": ["In the calculated order, spins are opposed in 2/3 of the U–U pairs at 4.98 Å and in 1/3 at 7.05 Å. The real crystal's pattern can be another.", "It isn't an altermagnet, since a translation takes one spin's atoms to the other's, which makes the two spins' bands the same at every k-point. None of the orders that were searched is one."]}}